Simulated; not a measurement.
{"formula": "Zr2CuGa3", "space_group": "P6_3/mmc", "property": "magnetic ground state among collinear orders", "method": {"name": "r²SCAN", "program": "dft", "known_error": "On metals with no moment on V to Ni or in an f shell in our tests, it told rightly whether a magnet has a net moment or is an antiferromagnet in 4 of 7, gave moments to 7 of 18 that have no magnetic order, and made weak magnets' moments several times too large. Its competing phases and elements may have used any of our builds. Put on one zero, their energies agreed within 0.13 meV per atom in nine of ten, but about one magnetic run in fifty ended in another state."}, "notes": ["The moments are spins alone, and a site's is that within a sphere whose radius is about 0.4 of its atom's shortest bond."], "caution": "Some of these results are doubtful; see the notes after them.", "structure": {"cell": {"a": 5.272, "c": 8.198}, "sites": [["Zr", "4f", "1/3", "2/3", 0.0684], ["Cu", "2a", 0, 0, 0], ["Ga", "6h", 0.8303, 0.6606, 0.25]], "relaxed_in": "r²SCAN", "starting_structure": "a calculated one from the Alexandria database"}, "values": {"magnetic_order": "ferromagnetic", "kind_of_order_is_decided_in_this_method": false, "net_moment_μB_per_formula_unit": 1.21, "magnetisation_T": 0.14, "site_moments_μB": {"Zr": 0.41}, "spin_polarisation_at_fermi_level_percent": -18, "list_of_orders": [{"order": "parallel spins", "energy_meV_per_magnetic_atom": 0}, {"order": "spins opposed in 1/3 of the Zr–Zr pairs at 3.24 Å (0.3 μB on Zr)", "energy_meV_per_magnetic_atom": 1.0}, {"order": "spins opposed in 2/3 of the Zr–Zr pairs at 3.24 Å (0.2 μB on Zr)", "energy_meV_per_magnetic_atom": 3.5}, {"order": "no moments", "energy_meV_per_magnetic_atom": 10.6}]}, "ground_state": {"method": "r²SCAN", "program": "dft", "energy_above_hull_meV_per_atom": 52}, "notes_on_the_results": {"notes": ["By their coarse meshes of k-points, the list's energies can be several meV off.", "The polarisation is averaged over about 0.1 eV, and is negative since it favours the minority spin.", "The crystal lies 52 meV per atom above another structure of this formula, one from the Materials Project in space group Cm.", "The magnetic order is undecided, since the lowest states are too close to rank with confidence. One of them has opposed spins and no net moment, and the values are for another. DFT often gives a metal weak moments that the real one lacks, so this one's may not be real.", "This is the lowest state found from ten collinear starts. The list's distances and energies, per Zr, are from rougher runs with fewer k-points, on the structure relaxed from parallel spins. With the full k-points, and relaxed only where that promised a gain, the best other state lies 0.2 meV per Zr higher."]}}